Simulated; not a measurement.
{"subject": "Segregation of Si in place of Ir to the Σ5 (310)[001] symmetric tilt boundary of IrAl (CsCl type)", "series": ["Guests in place of Ir at the Σ5 (310)[001] symmetric tilt boundary of IrAl (CsCl type), in which the guest changes", "Si in place of Ir at the grain boundaries of IrAl (CsCl type), in which the boundary changes"], "method": "Plane-wave PAW r²SCAN, at a cutoff of 570 eV, with no spin–orbit coupling, zero-point energy or entropy. The periodic cell has 156 sites and one guest for every 0.85 nm² of the boundary, 9.0 Å from its images. Its size is fixed, and its second boundary, whose atoms are held, is 12.8 Å away. The learned potential PET-MAD proposed forms at the boundary from 31 starts. r²SCAN relaxed 4 of those forms, mostly the likeliest to be lowest. The perfect crystal, in a cell of 128 sites, was searched likewise. Throughout, the perfect crystal included, the guest replaces one Ir atom. It may prefer another sort of site, which isn't compared here. A guest beside a vacancy wasn't tried, and a large one may lie lower there. Relaxations ran to 0.015 eV/Å, looser than the program's default, on 4 k-points with a Gaussian smearing of 0.25 eV. Each energy is a single point on 26 k-points, at a smearing of 0.15 eV, with a search for lower electronic states, extrapolated to no smearing. In those the program solves a few k-points and interpolates to the rest, which isn't its default, and the search's trials take a coarser mesh. The other cells' meshes are about as dense. The other methods are such single points on r²SCAN's lowest structures, scaled to their own volume of IrAl: PBEsol (330 eV, lengths × 0.9984) and RPBE (330 eV, lengths × 1.0128). Neighbours are an element's atoms up to 1.25 times as far as its nearest. A segregation energy is a form's energy less that of the guest's lowest form in the perfect crystal, so a negative one means that the boundary binds it. Whether the guest would dissolve or precipitate isn't tested.", "known_errors": "In our tests on 6 cases in conducting compounds, twice the area moved the lowest segregation energy by 0.03 eV on average (3% of the mean size, and at most 0.05 eV), and the change in the work of separation by 0.02 eV on average (2% of the mean size, and at most 0.03 eV). Harder searches on other potentials found a form over 0.05 eV lower, in the bulk or at the boundary, in 1 of 20 random cases, and on the faces in 1 of 20. The wider cells were of NiAl, RuAl and TiN, the searches were in those, ZrN and TaN, and neither had a silicide or an antisite. Perfect IrAl is barely stable against vacancies, and in r²SCAN slightly unstable. ", "lab_check": "Too few measurements could be compared to pass or fail our segregation energies in conducting compounds. Against the only one, a loosely measured free energy in NiAl, r²SCAN bound the guest too strongly, by 438% of the measured size.", "clean_boundary": {"method": "r²SCAN", "crystal": "CsCl type", "sigma": 5, "disorientation_deg": 36.87, "energy_J_m2": 1.369, "excess_volume_A": 0.5, "work_of_separation_J_m2": 3.67, "roomiest_hole_radius_A": 2.25, "roomiest_hole_radius_in_the_bulk_A": 1.67, "repeat_in_coincidence_cells": 1, "found_by": "A search of 1,011 trials on interatomic potentials, ranked by the learned PET-MAD, varied the grains' slide, the boundary's number of atoms and its repeat, at the crystal's composition. r²SCAN relaxed the lowest candidates, and this is the lowest of those that ended soundly, or the simplest that ties with it."}, "in_the_perfect_crystal": [{"form": "in place of Ir", "r²SCAN": {"site_without_the_guest": {"neighbours": "8 Al at a mean 2.59 Å and 6 Ir at a mean 2.99 Å", "Voronoi_volume_A3": 13.4}, "guest_to_neighbours_A": {"Al": [2.61, 2.61, 2.61, 2.61, 2.61, 2.61, 2.61, 2.61], "Ir": [2.97, 2.97, 2.98, 2.98, 2.98, 2.99]}, "guest_Voronoi_volume_A3": 13.6, "largest_move_of_the_host_A": 0.02, "guest_Bader_charge_e": -0.89}}], "at_the_boundary": [{"form": "off its site, on the plane, with one Ir site (the roomiest) left empty 2.3 Å away", "such_places_per_nm2": 3.53, "r²SCAN": {"site_without_the_guest": {"neighbours": "8 Al at a mean 2.67 Å and 6 Ir at a mean 3.16 Å", "Voronoi_volume_A3": 15.3}, "guest_off_that_site_A": 2.28, "guest_to_neighbours_A": {"Ir": [2.3, 2.3, 2.35, 2.43, 2.44], "Al": [2.43, 2.43]}, "guest_Voronoi_volume_A3": 14.0, "largest_move_of_the_host_A": 0.35, "guest_Bader_charge_e": 1.04, "segregation_energy_eV": -2.59}}, {"form": "off its site, 0.2 Å from the plane, with one Ir site left empty 2.0 Å away", "such_places_per_nm2": 7.06, "r²SCAN": {"site_without_the_guest": {"neighbours": "6 Al at a mean 2.58 Å and 5 Ir at a mean 2.88 Å", "Voronoi_volume_A3": 14.6}, "guest_off_that_site_A": 1.99, "guest_to_neighbours_A": {"Ir": [2.25, 2.29, 2.4, 2.4, 2.62], "Al": [2.41, 2.56, 2.9]}, "guest_Voronoi_volume_A3": 13.7, "largest_move_of_the_host_A": 0.36, "guest_Bader_charge_e": 1.04, "segregation_energy_eV": -2.4}}, {"form": "in place of Ir, 2.1 Å from the plane", "such_places_per_nm2": 7.06, "r²SCAN": {"site_without_the_guest": {"neighbours": "8 Al at a mean 2.62 Å and 5 Ir at a mean 2.99 Å", "Voronoi_volume_A3": 14.1}, "guest_off_that_site_A": 0.37, "guest_to_neighbours_A": {"Ir": [2.42, 2.57], "Al": [2.53, 2.63, 2.66, 2.7, 2.71, 2.75, 2.84, 2.9]}, "guest_Voronoi_volume_A3": 14.5, "largest_move_of_the_host_A": 0.24, "guest_Bader_charge_e": -0.3, "segregation_energy_eV": -0.88}}, {"form": "in place of Ir, 3.1 Å from the plane (the tightest site)", "such_places_per_nm2": 7.06, "r²SCAN": {"site_without_the_guest": {"neighbours": "8 Al at a mean 2.60 Å and 6 Ir at a mean 3.02 Å", "Voronoi_volume_A3": 13.6}, "guest_off_that_site_A": 0.31, "guest_to_neighbours_A": {"Al": [2.49, 2.54, 2.6, 2.64, 2.68, 2.7, 2.74, 2.77], "Ir": [2.56, 2.76, 2.8, 3.1]}, "guest_Voronoi_volume_A3": 13.6, "largest_move_of_the_host_A": 0.19, "guest_Bader_charge_e": -0.73, "segregation_energy_eV": -0.59}}], "lowest_form": {"segregation_energy_eV": {"r²SCAN": -2.59, "PBEsol": -2.23, "RPBE": -2.23}, "agreement": "The methods agree on the sign. In r²SCAN, PBEsol and RPBE the boundary binds the guest. They span 0.36 eV, or 14% of the largest."}, "cohesion": {"method": "The cell is parted at the weakest cut that was found for the clean boundary (others may be as weak) by 13 Å of vacuum, with a dipole correction, and relaxed. The change in the work of separation is the guest's energy on the faces less that in its lowest form at the boundary (Rice and Wang's measure), so a positive one strengthens it and a negative one embrittles it. This is ideal brittle parting, with no plasticity, and it matters only as far as the guest gathers there. r²SCAN relaxed 4 of the potential's forms on the faces.", "lab_check": "Too few measurements could be compared to pass or fail our changes to cohesion in conducting compounds. r²SCAN had the right sign for 0 of 2 guests that mechanical tests find to strengthen NiAl's boundaries, or for 2 of 2 with the guest left where the cut finds it. No other compound was checked.", "with_the_guest_in_its_lowest_form_on_or_just_under_either_face": {"form": "1.1 Å beneath the outermost plane of a face that ends in Al, though open to the vacuum, with one Ir site left empty 2.4 Å away", "r²SCAN": {"site_without_the_guest": {"neighbours": "6 Al at a mean 2.53 Å and 5 Ir at a mean 3.00 Å"}, "guest_off_that_site_A": 2.35, "guest_to_neighbours_A": {"Ir": [2.32, 2.33, 2.44], "Al": [2.63, 3.0, 3.04]}, "largest_move_of_the_host_A": 0.16, "guest_Bader_charge_e": 0.94, "change_in_work_function_eV": -0.2, "segregation_energy_eV": -3.79}, "change_in_work_of_separation_eV_per_guest": {"r²SCAN": -1.2, "PBEsol": -1.21, "RPBE": -1.0}, "at_this_coverage": {"r²SCAN": {"J_m2": -0.23, "percent_of_the_clean_work": -6.2}}, "agreement": "The methods agree on the sign. In r²SCAN, PBEsol and RPBE it lowers the work of separation of the boundary. They span 0.21 eV, or 17% of the largest."}, "with_the_guest_left_where_that_cut_finds_it": {"form": "0.9 Å beyond the outermost plane of a face that ends in Al, with one Ir site left empty on the other face", "r²SCAN": {"site_without_the_guest": {"neighbours": "6 Al at a mean 2.53 Å and 4 Ir at a mean 2.97 Å"}, "guest_to_neighbours_A": {"Ir": [2.32, 2.32], "Al": [2.83, 2.87]}, "largest_move_of_the_host_A": 0.17, "guest_Bader_charge_e": 0.84, "change_in_work_function_eV": -0.16, "segregation_energy_eV": -2.46}, "change_in_work_of_separation_eV_per_guest": {"r²SCAN": 0.13, "PBEsol": 0.11, "RPBE": 0.13}, "at_this_coverage": {"r²SCAN": {"J_m2": 0.02, "percent_of_the_clean_work": 0.7}}, "agreement": "The methods agree on the sign. In r²SCAN, PBEsol and RPBE it raises the work of this parting, which isn't the easiest. They span 0.02 eV, or 15% of the largest."}}, "structure": {"about": "The lowest form at the boundary, relaxed in r²SCAN, in Å, from the guest outwards. The boundary is normal to z.", "cell": [[8.981, 0.0, 0.0], [0.0, 9.467, 0.0], [0.0, 0.0, 25.613]], "atoms": "Si 0.00 0.00 0.00; Ir -1.36 1.22 -1.39; Ir -1.36 1.22 1.39; Ir 1.54 -1.78 -0.01; Al 0.11 -0.76 2.30; Al 0.11 -0.77 -2.30; Ir 1.63 1.19 -1.35; Ir 1.63 1.20 1.35; Al 0.12 3.12 0.00; Al -2.84 -0.76 1.93; Al -2.84 -0.77 -1.93; Al 0.16 -3.50 1.33; Al 0.16 -3.51 -1.33; Al 0.13 2.14 -3.14; Al 0.12 2.15 3.14; Al 3.16 -0.73 2.00; Al 3.16 -0.73 -2.01; Al -2.84 3.02 0.00; Ir -1.39 -2.60 3.15; Ir -1.39 -2.61 -3.15; Al 3.12 3.02 0.00; Ir -1.39 0.21 4.12; Ir -1.39 0.21 -4.12; Ir 1.64 -2.61 3.16; Ir 1.64 -2.61 -3.16; Ir 1.64 0.19 4.10; Ir 1.64 0.19 -4.10; Ir -4.35 1.21 -1.32; Ir -4.35 1.21 1.32; Al -2.91 -3.52 1.31; Al -2.91 -3.52 -1.32; Ir -1.38 4.07 -2.04; Ir -1.38 4.08 2.04; Ir -4.39 -1.86 0.00; Al -2.89 2.13 -3.14; Al -2.89 2.13 3.14; Ir 1.63 4.00 -2.11; Ir 1.63 4.01 2.11; Al 3.11 -3.56 1.31; Al 3.12 -3.56 -1.32; Al 3.15 2.10 -3.13; Al 3.15 2.10 3.13; Al 0.11 -1.70 5.04; Al 0.11 -1.70 -5.04; Ir -4.36 0.18 4.09; Ir -4.36 0.18 -4.09; Ir -4.38 -2.60 3.14; Ir -4.38 -2.60 -3.14; Ir -1.38 3.03 -5.03; Ir -1.38 3.03 5.03; Al -2.87 -1.69 5.02; Al -2.87 -1.70 -5.03; Al 0.12 1.12 5.95; Al 0.13 1.11 -5.96; Al 0.11 -4.56 4.02; Al 0.11 -4.56 -4.02; Ir 1.62 3.03 -5.03; Ir 1.62 3.03 5.03; Al 3.13 -1.69 5.03; Al 3.13 -1.69 -5.03; Ir -4.38 4.00 -2.12; Ir -4.38 4.01 2.12; Al -2.88 1.12 5.96; Al -2.88 1.11 -5.97; Al -2.87 -4.56 4.02; Al -2.87 -4.56 -4.02; Al 3.13 1.11 5.96; Al 3.13 1.11 -5.96; Al 3.12 -4.57 4.03; Al 3.13 -4.57 -4.03; Ir -1.37 -3.62 5.96; Ir -1.37 -3.62 -5.96; Ir -1.37 -0.79 6.93; Ir -1.37 -0.79 -6.94; Ir 1.62 -3.61 5.94; Ir 1.62 -3.62 -5.94; Ir 1.62 -0.79 6.93; Ir 1.62 -0.79 -6.93; Ir -4.36 3.03 5.04; Ir -4.36 3.03 -5.04; Al 0.12 3.96 6.92; Al 0.12 3.96 -6.92; Ir -4.37 -3.61 5.94; Ir -4.37 -3.61 -5.94; Ir -1.37 2.04 7.84; Ir -1.37 2.04 -7.84; Ir -4.36 -0.79 6.94; Ir -4.36 -0.79 -6.94; Ir 1.62 2.04 7.84; Ir 1.62 2.04 -7.84; Al 0.12 -2.71 7.84; Al 0.12 -2.71 -7.85; Al -2.87 3.96 6.92; Al -2.87 3.96 -6.93; Al 3.12 3.96 6.92; Al 3.12 3.96 -6.92; Al -2.87 -2.71 7.84; Al -2.87 -2.72 -7.85; Al 0.12 0.16 8.83; Al 0.13 0.16 -8.83; Al 3.12 -2.71 7.84; Al 3.12 -2.71 -7.84; Ir -4.37 2.05 7.84; Ir -4.37 2.04 -7.85; Al -2.87 0.16 8.83; Al -2.87 0.16 -8.83; Al 3.12 0.16 8.83; Al 3.12 0.16 -8.83; Ir -1.37 -1.81 9.74; Ir -1.37 -4.58 8.78; Ir -1.37 -1.81 -9.74; Ir -1.37 -4.58 -8.79; Ir 1.62 -4.58 8.78; Ir 1.62 -1.81 9.73; Ir 1.62 -4.58 -8.78; Ir 1.62 -1.81 -9.74; Al 0.12 2.97 9.73; Al 0.12 2.97 -9.74; Al -2.87 2.97 9.74; Al -2.87 2.97 -9.74; Al 3.12 2.97 9.74; Al 3.12 2.97 -9.74; Ir -4.37 -4.58 8.78; Ir -4.37 -4.58 -8.78; Ir -4.37 -1.81 9.74; Ir -4.37 -1.81 -9.74; Ir -1.37 1.06 10.73; Ir -1.37 1.06 -10.73; Ir 1.62 1.06 10.72; Ir 1.62 1.06 -10.73; Al 0.12 -3.70 10.85; Al 0.12 -3.70 -10.85; Al 0.12 -0.85 11.50; Al 0.12 -0.85 -11.51; Ir -4.37 1.06 10.73; Ir -4.36 1.06 -10.73; Al -2.87 -3.70 10.85; Al -2.87 -3.70 -10.85; Al 3.12 -3.70 10.85; Al 3.12 -3.70 -10.85; Al -2.87 -0.85 11.50; Al -2.87 -0.85 -11.51; Al 3.12 -0.85 11.50; Al 3.12 -0.85 -11.51; Ir -1.37 3.84 11.51; Ir -1.37 3.84 -11.52; Ir 1.62 3.84 11.51; Ir 1.62 3.84 -11.52; Ir -4.37 3.84 11.51; Ir -4.37 3.84 -11.52; Al 0.12 1.98 12.80; Ir -1.37 -2.59 12.80; Ir 1.62 -2.59 12.80; Al -2.87 1.98 12.80; Al 3.12 1.98 12.80; Ir -4.37 -2.59 12.80"}, "run_times": ["relaxations with the learned potential PET-MAD, which propose the guest's sites, 3 runs (128 to 156 atoms): 58 to 205 s each on 16 vCPUs (AMD EPYC).", "r²SCAN relaxation, 8 runs (128 to 156 atoms): 139 to 749 s each on 8 vCPUs (AMD EPYC).", "r²SCAN single point, with a search for lower electronic states, in the DFT code, 5 runs (128 to 156 atoms): 34 to 68 s each on one H200.", "r²SCAN single point, with a search for lower electronic states, in the DFT code, 5 runs (128 to 156 atoms): 372 to 1,147 s each on 16 vCPUs (AMD EPYC).", "PBEsol stresses of the perfect crystal, for its lattice, in the DFT code (2 atoms): 8 s on 16 vCPUs (AMD EPYC).", "PBEsol single point, with a search for lower electronic states, in the DFT code, 3 runs (128 to 156 atoms): 85 to 326 s each on 16 vCPUs (AMD EPYC).", "PBEsol single point, with a search for lower electronic states, in the DFT code, 3 runs (128 to 156 atoms): 16 to 29 s each on one H200.", "RPBE stresses of the perfect crystal, for its lattice, in the DFT code (2 atoms): 8 s on 16 vCPUs (AMD EPYC).", "RPBE single point, with a search for lower electronic states, in the DFT code, 3 runs (128 to 156 atoms): 111 to 309 s each on 16 vCPUs (AMD EPYC).", "RPBE single point, with a search for lower electronic states, in the DFT code, 4 runs (128 to 156 atoms): 28 to 29 s each on one H200.", "r²SCAN relaxation, 6 runs (156 atoms): 204 to 524 s each on 16 vCPUs (AMD EPYC).", "r²SCAN single point, with a search for lower electronic states, in the DFT code, in which at least one calculation stopped for want of memory (156 atoms): 1,541 s on 16 vCPUs (AMD EPYC).", "PBEsol single point, with a search for lower electronic states, in the DFT code (156 atoms): 28 s on one H100."]}